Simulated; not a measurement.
{"formula": "MnU2N3", "space_group": "Immm", "property": "magnetic ground state among collinear orders", "method": {"name": "r²SCAN", "program": "dft", "known_error": "On compounds of Ce, Yb and the actinides in our tests, it told rightly whether a magnet has a net moment or is an antiferromagnet in 29 of 41, and gave moments to 30 of 43 that have no magnetic order."}, "notes": ["The moments are spins alone, and a site's is that within a sphere whose radius is about 0.4 of its atom's shortest bond.", "A label such as N1 counts that element's sites, in the structure's order.", "The values with spin–orbit coupling rest on a further run, with no atom moved and the spins started along c. All the others leave it out.", "The polarisation is averaged over about 0.1 eV.", "Moments that are too large can reverse the polarisation's sign, as they do in iron.", "A partly filled 5f shell has several states in r²SCAN, and a calculation can end in one that is up to 0.1 eV per atom above the lowest, with another gap and another ranking of the magnetic orders. In our tests, r²SCAN's volumes for metals with moments on uranium ran from 4% too small to 7% too large. In our tests against measurement, r²SCAN bound U₂N₃ too strongly, by 0.12 to 0.15 eV per atom, though it had UN's formation energy right.", "The moments on uranium are the spins alone, without the orbital moment, which opposes the spin and is usually as large or larger. The real moments on uranium, and their order, may be quite different, and in many such metals they vanish.", "In our tests r²SCAN made most magnetic metals' net moments too large, a few by over half. A weak moment can be several times too large, and even a large one may not be real.", "DFT can miss strong correlation in the 5f bands of uranium, so the real states at the Fermi level may be quite different."], "caution": "Some of these results are doubtful; see the notes after them.", "values": {"magnetic_order": "ferrimagnetic", "kind_of_order_is_decided_in_this_method": true, "net_moment_μB_per_formula_unit": 1.56, "magnetisation_T": 0.23, "site_moments_μB": {"Mn": -2.29, "U": 1.61, "N1": -0.12, "N2": -0.1}, "spin_polarisation_at_fermi_level_percent": 71, "with_spin_orbit": {"sizes_of_spin_moments_μB": {"Mn": 2.26, "U": 1.46}, "net_spin_moment_μB_per_formula_unit": 1.25}, "without_it_on_the_same_k_points": {"sizes_of_spin_moments_μB": {"Mn": 2.3, "U": 1.61}, "net_spin_moment_μB_per_formula_unit": 1.54}, "list_of_orders": [{"order": "the ground state's order (spins opposed in all of the Mn–U pairs at 3.09 Å, none of the Mn–Mn pairs at 3.36 Å, none of the U–U pairs at 3.59 Å, none of the Mn–Mn pairs at 3.80 Å, all of the Mn–U pairs at 4.31 Å and none of the U–U pairs at 4.88 Å)", "energy_meV_per_magnetic_atom": 0}, {"order": "spins opposed in all of the Mn–U pairs at 3.09 Å, none of the Mn–Mn pairs at 3.36 Å, all of the U–U pairs at 3.59 Å, none of the Mn–Mn pairs at 3.80 Å, none of the Mn–U pairs at 4.31 Å and none of the U–U pairs at 4.88 Å", "energy_meV_per_magnetic_atom": 48}, {"order": "spins opposed in half of the Mn–U pairs at 3.09 Å, none of the Mn–Mn pairs at 3.36 Å, half of the U–U pairs at 3.59 Å, all of the Mn–Mn pairs at 3.80 Å, all of the Mn–U pairs at 4.31 Å and all of the U–U pairs at 4.88 Å", "energy_meV_per_magnetic_atom": 115}]}, "structure": {"cell": {"a": 3.359, "b": 3.803, "c": 12.154}, "sites": [["Mn", "2a", 0, 0, 0], ["U", "4i", 0, 0, 0.3545], ["N", "2d", 0.5, 0, 0.5], ["N", "4i", 0, 0, 0.1669]], "relaxed_in": "r²SCAN", "starting_structure": "a calculated one from the Materials Project"}, "ground_state": {"method": "r²SCAN", "program": "dft", "energy_above_hull_meV_per_atom": 2}, "notes_on_the_results": {"notes": ["By their coarse meshes of k-points, the list's energies can be several meV off.", "Spins are opposed in all of the Mn–U pairs at 3.09 Å and in none of the Mn–Mn pairs at 3.36 Å. The pairs that N bridges at over 140° are Mn–N–Mn at 3.80 Å (180°), all parallel; Mn–N–U at 4.31 Å (180°), all opposed; and U–N–U at 4.88 Å (180°) and 5.07 Å (168°), all parallel.", "This is the lowest state found from 17 collinear starts. The list's distances and energies, per Mn or U atom, are from rougher runs with fewer k-points, on the structure relaxed from parallel spins. Some spins of a parallel start turned over by themselves, so there is no relaxed parallel state to compare with. The list leaves out further states, from +120 up."]}}